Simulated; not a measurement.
{"formula": "Ba2ZnBi2", "space_group": "Ibam", "property": "point defect", "of": {"defect": "interstitial Ba"}, "method": {"name": "r²SCAN+rVV10 supercell at one k-point, searched from several starting structures in PBEsol, corrected for its size, and set against HSE06's band edges", "program": "VASP 6.6.1, with our DFT code for the band edges and the permittivity, and pydefect 0.10.1 for the correction"}, "notes": ["Charges from +2 to −2 were calculated, in a supercell of 50 atoms whose images lie 13.4 Å apart. There, at one mean-value k-point, away from Γ, VASP relaxed eleven defect structures with PBEsol, and then, with r²SCAN+rVV10, the best at each charge that the defect held. A relaxation stops, often at its first step in the second functional, once it is predicted to gain under 4 meV more in the first or 8 meV in the second, and that gain is counted. One that runs out of steps may have up to 50 meV left. The size correction (after Kumagai and Oba) uses a static permittivity of 17 to 26 by axis.", "Only its likeliest places were calculated, so a lower one may have been missed. Only the nearest neighbours are listed, so longer bonds may be left out.", "The remaining notes are on the crystal's structure and ground state.", "Without spin–orbit coupling, the gap in r²SCAN+rVV10 of a compound of Pb, Bi or Po can be far wider than the real one, as it is in PbTe and Bi₂Te₃.", "With spin–orbit coupling a gap in r²SCAN+rVV10 is usually too narrow, so it needn't be nearer the real one than the gap without."], "caution": "Some of these results are doubtful; see the notes after them.", "values": {"host_band_gap_eV": 0.55, "stable_charges": [2, 1, 0], "transition_levels": [{"charges": "+2/+1", "above_valence_band_eV": 0.47, "below_conduction_band_eV": 0.08, "kind": "shallow donor"}, {"charges": "+1/0", "above_valence_band_eV": 0.53, "below_conduction_band_eV": 0.02, "kind": "shallow donor"}], "formation_energy_with_fermi_level_at_valence_band_top_eV": {"+2": 2.34, "+1": 2.81, "0": 3.34}, "formation_energy_with_fermi_level_in_mid_gap_eV": 2.89, "growth_for_these_energies": {"favours_the_defect": "most", "chemical_potentials_from_elements_at_0_K_eV": {"Ba": -1.53}, "in_equilibrium_with": ["solid BaZn₁₃ from the Materials Project", "solid Ba₅Bi₄ (structure by analogy)"]}, "opposite_growth": {"chemical_potentials_from_elements_at_0_K_eV": {"Ba": -2.17}, "in_equilibrium_with": ["solid Ba₂Bi₃ from the Materials Project", "solid BaZn₁₃ from the Materials Project"], "adds_to_formation_energy_eV": 0.64}}, "structure": {"cell": {"a": 7.299, "b": 14.372, "c": 7.096}, "sites": [["Ba", "8j", 0.207, 0.3647, 0], ["Zn", "4a", 0, 0, 0.25], ["Bi", "8j", 0.2088, 0.1129, 0]], "relaxed_in": "r²SCAN+rVV10", "starting_structure": "a measured one from the Crystallography Open Database"}, "ground_state": {"method": "r²SCAN+rVV10", "program": "our DFT code", "energy_above_hull_meV_per_atom": 0, "magnetic_order": "none"}, "notes_on_the_results": {"notes": ["Aligned by the mean electrostatic potential, HSE06's valence-band top lies 0.12 eV below r²SCAN+rVV10's, and its conduction-band bottom 0.16 eV above r²SCAN+rVV10's, whose gap is 0.27 eV with the supercell's settings. Spin–orbit coupling is left out, and may narrow that gap by up to about 1 eV. Unless it is said below, a deep level stays put while those edges move, so its depth changes by that edge's shift.", "The level (+2/+1) is shallow: no deeper state of its electron was found by a search that began in PBEsol, and a hydrogen-like model with a calculated band mass of 0.61 free-electron masses binds it by roughly 0.079 eV. The level (+1/0) is shallow: no deeper state of its electron was found by a search that began in PBEsol, and a hydrogen-like model with a calculated band mass of 0.61 free-electron masses binds it by roughly 0.02 eV.", "At a charge of +2, it has 4 Bi at 3.29 Å, 4 Ba at 3.48 Å and 2 Zn at 3.62 Å.", "At a charge of 0 it or the atoms near it can rearrange, but the best such structure that was found misses being stable by 0.31 eV where it comes nearest: it has 4 Bi at 3.29 to 3.41 Å, 4 Ba at 3.30 to 3.49 Å and 1 Zn at 3.36 Å.", "From its element at 0 K, whatever else that would form, it costs 1.53 eV less.", "With the Fermi level at the valence-band top, the formation energy is 4.53 eV at a charge of −1. By these runs that charge is never stable, and in a larger cell the defect may not keep it.", "The remaining notes are on the crystal's structure and ground state.", "Spin–orbit coupling takes the ground state's density of states at the Fermi level from 0.00 to 0.07 per eV per atom."], "on_the_method": {"known_error": "This sort of defect wasn't checked systematically, but donors' levels deeper than 0.1 eV were 0.4 eV from measured ones on average, and anion vacancies' 0.6 eV; formation energies were 0.5 eV off for Schottky and Frenkel pairs, nearly all in halides, and a like calculation of neutral oxygen vacancies was 0.8 eV off."}}, "run_times": {"this_property": ["Our DFT code, r²SCAN single point, 2 runs (10 atoms): 9 s (32 k-points) and 12 s (120 k-points) on 4 vCPUs (AMD EPYC).", "Our DFT code, r²SCAN single point with band energies (10 atoms, 72 k-points, bands at 80 k-points): 10 s on 16 vCPUs (AMD EPYC).", "Our DFT code, r²SCAN single point with band energies (10 atoms, 72 k-points, bands at 22 k-points): 17 s on 4 vCPUs (AMD EPYC).", "Our DFT code, HSE06 single point with band energies (10 atoms, 48 k-points, bands at 2 k-points): 96 s on 16 vCPUs (Intel Xeon).", "Our DFT code, r²SCAN single point with band energies (10 atoms, 48 k-points, bands at 4 k-points): 13 s on 4 vCPUs (Intel Xeon Platinum 8488C).", "Our DFT code, r²SCAN DFPT Γ-point phonons, permittivity and Born charges with their ground state (10 atoms, 120 k-points, 7×7×7 k-mesh for the density and further k-points of its own for the field's response): 11 s on one H100 GPU.", "pydefect, finite-size charge corrections, 11 runs: 2 s each on 4 vCPUs, summing to 22 s.", "Its runs, timed or not, include those on the perfect crystal, and any on an element, but not those behind its hull of competing phases."]}}